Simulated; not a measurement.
{"material": "amorphous Sr₀.₇Nb₀.₃O₁.₄₅ on GaN", "family": "amorphous insulators on GaN and silicon carbide", "design": {"channel": "GaN", "host": "Sr", "guest": "Nb", "share": 0.3, "nitrogen": 0}, "what": "band alignment of amorphous Sr₀.₇Nb₀.₃O₁.₄₅ on GaN(0001)", "method": "The line-up is the mean of 9 stacks in r²SCAN, and the insulator's edges are the median of 5 vibrating cells in dielectric-dependent PBE0. All were quenched with the learned potential PET-MAD. The channel's edges are HSE06's, with spin–orbit coupling. The code is our DFT code, but for the channel's lattice and spin–orbit shift and the permittivity, which are VASP's. The interfaces are abrupt, with no interlayer. A stack has a gap if r²SCAN gives it over 0.3 eV at its one k-point. The others are averaged in, and the barriers are unsound if they are the majority. VASP is version 6.6.1, in our patched build r9 for the channel, and our patched build r10 for the permittivity. Stacks and cells of the glass are tested by their structures, with limits of our own, and those that fail are left out of the means. A stack fails if no chain of bonds leads through its insulator, if it holds a molecule of N₂, or if it partly crystallised. A cell of the glass fails for either of the last two reasons, and also counts as partly crystallised if neighbouring cations' bond-order vectors q₆ overlap by over 0.5 on average. One with a bond between two anions is also run in r²SCAN on 2×2×2 k-points, and fails unless it has a gap of at least 0.5 eV there. Any that fail several tests are counted under only one. The method's own check against measurements was made without these tests. In 1 of the 5 cells of the glass that count, the conduction edge passes over a different number of empty levels in the snapshot than at rest, so its shift with the vibrations is partly a change of level. PET-MAD gives forces in two ways, as the gradient of its energy and by a quicker direct prediction, which needn't agree with it. The glass alone was quenched with the gradient. The stacks, and the glasses in the method's own check against measurements, were quenched with the direct forces. On average, the middles of the stacks' films are 83% as dense as the glass. The optical permittivity is from r²SCAN in VASP.", "check_against_measurements": {"summary": "Barriers for holes were compared with 18 photoemission values from three groups, mostly of simple oxides on GaN. A change of insulator within one group's values was 0.63 eV off, against 1.03 eV for predicting no change, but among the metal oxides alone it was hardly better than predicting no change. Barriers for electrons failed the same check (1.6 eV off, no better than no change), and oxynitrides, the interface's own dipole and the other properties are unchecked.", "properties": {"barrier for holes": {"bar": "missed, with an error in a change of 0.63 eV, where 0.5 was allowed and predicting no change gives 1.03", "least_change_taken_as_resolved": "0.65 eV"}}, "failed": {"barrier for electrons": "an error in a change of 1.63 eV, against a bar of 0.50 and 1.60 for predicting no change"}}, "known_limit": "Against 12 measured cases on GaN and SiC, ten of this method's conduction edges were within about 0.8 eV, as often high as low. MgO's was about 3 eV too low, and that of an oxide of Al and Ti 1.5 eV too high. So a change in the barrier for electrons between insulators was no better than predicting none.", "caveats": ["By our own rule, a cell is partly crystallised if its cations' strongest Bragg peak is over half a perfect crystal's. Glassy ones have 0.15 to 0.4 of it, and some lie between.", "The hybrid's gaps of these glasses can miss those of real films by about 2 eV either way. Silica's is 9.9 eV against a measured 8.9 (Afanas'ev and Stesmans, 2000), and MgO's barriers on GaN are 2.3 eV for holes and 0.1 for electrons, against a measured 1.2 and 2.8 (Supardan and colleagues, 2019)."], "percent_of_stacks_with_a_gap": 100.0, "channel_gap_ev": 3.154, "values": {"electron_barrier_ev": 1.395, "hole_barrier_ev": 0.775, "insulator_gap_ev": 5.324, "density_g_cm3": 4.317, "optical_permittivity": 3.255}, "standard_errors_of_sampling": {"electron_barrier_ev": 0.135, "hole_barrier_ev": 0.185, "insulator_gap_ev": 0.2, "density_g_cm3": 0.043, "optical_permittivity": 0.034}, "tests_of_the_structures": {"stacks": {"calculated": 10, "passed": 9, "partly_crystallised": 1}, "cells_of_the_glass": {"calculated": 6, "passed": 5, "partly_crystallised": 1}}, "definitions": "The barrier for holes is the channel's valence edge less the insulator's, and that for electrons is the insulator's conduction edge less the channel's. By our own rule, the glass's valence edge passes over one filled level for every 20 anions, which in oxides usually puts it 0.2 to 0.7 eV under the highest, and with nitrogen can put it further. Its conduction edge passes over up to as many empty levels that are spread over fewer than ten atoms.", "run_times": ["r²SCAN and HSE06 on the channel's crystal in our DFT code (4 atoms): 11 s on 16 vCPUs (Intel Xeon).", "melt and quench of the insulator on the channel with PET-MAD, 10 runs (275 atoms): 830 to 1,552 s each on 16 vCPUs (AMD EPYC, Intel Xeon).", "r²SCAN relaxation of the stack in our DFT code, 10 runs (365 atoms): 424 to 785 s each on 16 vCPUs (AMD EPYC, Intel Xeon).", "melt, quench and vibrations of the glass with PET-MAD, on its energy's gradient, 6 runs (98 atoms): 3,499 to 3,611 s each on 4 vCPUs (AMD EPYC).", "r²SCAN relaxation of the glass in our DFT code, 6 runs (98 atoms): 109 to 574 s each on 16 vCPUs (AMD EPYC, Intel Xeon).", "levels of the glass in our DFT code, once with HSE06 and twice with dielectric-dependent PBE0, 6 runs (98 atoms): 248 to 637 s each on 16 vCPUs (AMD EPYC, Intel Xeon)."]}